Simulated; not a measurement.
{"formula": "BaGaF5", "space_group": "P2_12_12_1", "property": "Raman spectrum", "method": {"name": "harmonic modes at Γ, from force constants, Born charges and Raman tensors by perturbation theory in r²SCAN, with Placzek's formula for a powder's areas at 532 nm and 300 K, off resonance", "program": "The DFT code, with our own scripts for the modes, their symmetries and their areas", "known_error": "In our tests on 40 insulators, half of 110 measured Raman lines were met within 1.4%, and nine in ten within 7%; the line of largest area was the one that is measured strongest in 8 of 10 crystals (whose spectra we took from memory), and no efficiency was set against a measured one."}, "notes": ["Strongest means of largest area. Widths aren't calculated, and a narrow line may stand taller.", "Only a few kinds of bond are examined in naming a mode's motion, so it may also stretch others.", "Stability away from Γ wasn't calculated.", "The remaining notes are on the crystal's structure and ground state.", "The gap of a halide in r²SCAN is typically 25 to 35% too narrow, by our tests."], "caution": "The crystal's structure or ground state is in some doubt; see the notes after the results.", "values": {"lines_allowed_by_symmetry": 81, "strongest_line_cm-1": 558, "strongest_line_percent_of_area": 29, "strongest_line_efficiency_1e-9_per_cm_per_sr": 17, "total_efficiency_1e-9_per_cm_per_sr": 59, "lines": [{"frequency_cm-1": 38, "symmetry": "A", "area_percent_of_strongest": null, "kinetic_energy_and_motion": "F 37%, Ba 35%, Ga 28%"}, {"frequency_cm-1": 46, "symmetry": "A", "area_percent_of_strongest": null, "kinetic_energy_and_motion": "Ba 64%, F 21%"}, {"frequency_cm-1": 52, "symmetry": "B1", "area_percent_of_strongest": "<1", "kinetic_energy_and_motion": "Ba 38%, F 33%, Ga 29%"}, {"frequency_cm-1": 60, "symmetry": "B1", "area_percent_of_strongest": "<1", "kinetic_energy_and_motion": "Ba 82%"}, {"frequency_cm-1": 74, "symmetry": "B3", "area_percent_of_strongest": "<1", "kinetic_energy_and_motion": "Ba 52%, F 30%, Ga 18%"}, {"frequency_cm-1": 75, "symmetry": "B2", "area_percent_of_strongest": "<1", "kinetic_energy_and_motion": "Ba 79%"}, {"frequency_cm-1": 80, "symmetry": "A", "area_percent_of_strongest": 10, "kinetic_energy_and_motion": "Ba 48%, F 45%"}, {"frequency_cm-1": 83, "symmetry": "B3", "area_percent_of_strongest": "<1", "kinetic_energy_and_motion": "F 51%, Ba 42%"}, {"frequency_cm-1": 91, "symmetry": "B2", "area_percent_of_strongest": "<1", "kinetic_energy_and_motion": "Ba 86%"}, {"frequency_cm-1": 101, "symmetry": "B2", "area_percent_of_strongest": 2, "kinetic_energy_and_motion": "Ba 43%, F 42%, Ga 15%"}, {"frequency_cm-1": 102, "symmetry": "A", "area_percent_of_strongest": 4, "kinetic_energy_and_motion": "F 78%, Ba 21%"}, {"frequency_cm-1": 105, "symmetry": "B1", "area_percent_of_strongest": 13, "kinetic_energy_and_motion": "F 55%, Ba 38%"}, {"frequency_cm-1": 106, "symmetry": "A", "area_percent_of_strongest": 2, "kinetic_energy_and_motion": "Ba 58%, F 30%"}, {"frequency_cm-1": 107, "symmetry": "B3", "area_percent_of_strongest": "<1", "kinetic_energy_and_motion": "Ba 44%, F 42%"}, {"frequency_cm-1": 111, "symmetry": "B1", "area_percent_of_strongest": 2, "kinetic_energy_and_motion": "F 55%, Ba 35%"}, {"frequency_cm-1": 114, "symmetry": "B2", "area_percent_of_strongest": "<1", "kinetic_energy_and_motion": "F 56%, Ga 39%"}, {"frequency_cm-1": 114, "symmetry": "B3", "area_percent_of_strongest": "<1", "kinetic_energy_and_motion": "Ba 47%, F 41%"}, {"frequency_cm-1": 117, "symmetry": "A", "area_percent_of_strongest": 5, "kinetic_energy_and_motion": "F 57%, Ba 35%"}, {"frequency_cm-1": 118, "symmetry": "B2", "area_percent_of_strongest": 1, "kinetic_energy_and_motion": "F 65%, Ba 21%"}, {"frequency_cm-1": 123, "symmetry": "B1", "area_percent_of_strongest": "<1", "kinetic_energy_and_motion": "F 59%, Ba 28%"}, {"frequency_cm-1": 126, "symmetry": "B3", "area_percent_of_strongest": "<1", "kinetic_energy_and_motion": "F 79%"}, {"frequency_cm-1": 128, "symmetry": "B3", "area_percent_of_strongest": 1, "kinetic_energy_and_motion": "F 70%, Ba 29%"}, {"frequency_cm-1": 131, "symmetry": "A", "area_percent_of_strongest": 2, "kinetic_energy_and_motion": "F 52%, Ba 30%, Ga 18%"}, {"frequency_cm-1": 139, "symmetry": "B1", "area_percent_of_strongest": 3, "kinetic_energy_and_motion": "F 81%"}, {"frequency_cm-1": 139, "symmetry": "B2", "area_percent_of_strongest": 7, "kinetic_energy_and_motion": "F 90%"}, {"frequency_cm-1": 158, "symmetry": "B1", "area_percent_of_strongest": "<1", "kinetic_energy_and_motion": "F 85%"}, {"frequency_cm-1": 163, "symmetry": "B2", "area_percent_of_strongest": "<1", "kinetic_energy_and_motion": "F 91%"}, {"frequency_cm-1": 165, "symmetry": "B3", "area_percent_of_strongest": "<1", "kinetic_energy_and_motion": "F 77%"}, {"frequency_cm-1": 173, "symmetry": "A", "area_percent_of_strongest": "<1", "kinetic_energy_and_motion": "F 88%"}, {"frequency_cm-1": 182, "symmetry": "B2", "area_percent_of_strongest": 1, "kinetic_energy_and_motion": "F 73%, Ga 26%"}, {"frequency_cm-1": 183, "symmetry": "B1", "area_percent_of_strongest": "<1", "kinetic_energy_and_motion": "F 80%, Ga 16%"}, {"frequency_cm-1": 186, "symmetry": "B3", "area_percent_of_strongest": 2, "kinetic_energy_and_motion": "F 51%, Ga 44%"}, {"frequency_cm-1": 188, "symmetry": "A", "area_percent_of_strongest": 10, "kinetic_energy_and_motion": "F 66%, Ga 31%"}, {"frequency_cm-1": 209, "symmetry": "B1", "area_percent_of_strongest": "<1", "kinetic_energy_and_motion": "F 95%"}, {"frequency_cm-1": 211, "symmetry": "B2", "area_percent_of_strongest": "<1", "kinetic_energy_and_motion": "F 96%"}, {"frequency_cm-1": 214, "symmetry": "B3", "area_percent_of_strongest": 2, "kinetic_energy_and_motion": "F 95%"}, {"frequency_cm-1": 218, "symmetry": "A", "area_percent_of_strongest": 3, "kinetic_energy_and_motion": "F 92%"}, {"frequency_cm-1": 226, "symmetry": "A", "area_percent_of_strongest": 2, "kinetic_energy_and_motion": "F 70%, Ga 29%"}, {"frequency_cm-1": 229, "symmetry": "B3", "area_percent_of_strongest": "<1", "kinetic_energy_and_motion": "F 64%, Ga 36%"}, {"frequency_cm-1": 247, "symmetry": "A", "area_percent_of_strongest": 4, "kinetic_energy_and_motion": "F 90%"}, {"frequency_cm-1": 248, "symmetry": "B3", "area_percent_of_strongest": 8, "kinetic_energy_and_motion": "F 93%"}, {"frequency_cm-1": 253, "symmetry": "B1", "area_percent_of_strongest": 2, "kinetic_energy_and_motion": "F 76%, Ga 23%"}, {"frequency_cm-1": 261, "symmetry": "A", "area_percent_of_strongest": 6, "kinetic_energy_and_motion": "F 89%"}, {"frequency_cm-1": 261, "symmetry": "B2", "area_percent_of_strongest": 2, "kinetic_energy_and_motion": "F 95%"}, {"frequency_cm-1": 265, "symmetry": "B2", "area_percent_of_strongest": "<1", "kinetic_energy_and_motion": "F 61%, Ga 37%"}, {"frequency_cm-1": 266, "symmetry": "B1", "area_percent_of_strongest": "<1", "kinetic_energy_and_motion": "F 60%, Ga 39%"}, {"frequency_cm-1": 274, "symmetry": "B3", "area_percent_of_strongest": 1, "kinetic_energy_and_motion": "F 86%"}, {"frequency_cm-1": 283, "symmetry": "B1", "area_percent_of_strongest": 2, "kinetic_energy_and_motion": "F 76%, Ga 24%"}, {"frequency_cm-1": 286, "symmetry": "B2", "area_percent_of_strongest": 2, "kinetic_energy_and_motion": "F 82%, Ga 17%"}, {"frequency_cm-1": 293, "symmetry": "A", "area_percent_of_strongest": 16, "kinetic_energy_and_motion": "F 87%"}, {"frequency_cm-1": 297, "symmetry": "B1", "area_percent_of_strongest": 17, "kinetic_energy_and_motion": "F 89%"}, {"frequency_cm-1": 300, "symmetry": "B3", "area_percent_of_strongest": 4, "kinetic_energy_and_motion": "F 89%"}, {"frequency_cm-1": 307, "symmetry": "B2", "area_percent_of_strongest": "<1", "kinetic_energy_and_motion": "F 95%"}, {"frequency_cm-1": 312, "symmetry": "A", "area_percent_of_strongest": 12, "kinetic_energy_and_motion": "F 95%"}, {"frequency_cm-1": 315, "symmetry": "B3", "area_percent_of_strongest": 1, "kinetic_energy_and_motion": "F 88%"}, {"frequency_cm-1": 328, "symmetry": "B2", "area_percent_of_strongest": "<1", "kinetic_energy_and_motion": "F 82%, Ga 17%"}, {"frequency_cm-1": 330, "symmetry": "B1", "area_percent_of_strongest": 3, "kinetic_energy_and_motion": "F 90%"}, {"frequency_cm-1": 333, "symmetry": "A", "area_percent_of_strongest": 11, "kinetic_energy_and_motion": "F 68%, Ga 31%"}, {"frequency_cm-1": 344, "symmetry": "B1", "area_percent_of_strongest": "<1", "kinetic_energy_and_motion": "F 86%"}, {"frequency_cm-1": 353, "symmetry": "B3", "area_percent_of_strongest": "<1", "kinetic_energy_and_motion": "F 80%, Ga 17%"}, {"frequency_cm-1": 361, "symmetry": "B2", "area_percent_of_strongest": "<1", "kinetic_energy_and_motion": "F 88%"}, {"frequency_cm-1": 392, "symmetry": "B2", "area_percent_of_strongest": "<1", "kinetic_energy_and_motion": "F 99%; stretches Ga–F"}, {"frequency_cm-1": 394, "symmetry": "A", "area_percent_of_strongest": 1, "kinetic_energy_and_motion": "F 96%; stretches Ga–F"}, {"frequency_cm-1": 401, "symmetry": "B1", "area_percent_of_strongest": 5, "kinetic_energy_and_motion": "F 99%; stretches Ga–F"}, {"frequency_cm-1": 406, "symmetry": "B3", "area_percent_of_strongest": "<1", "kinetic_energy_and_motion": "F 97%; stretches Ga–F"}, {"frequency_cm-1": 436, "symmetry": "A", "area_percent_of_strongest": 15, "kinetic_energy_and_motion": "F 87%; stretches Ga–F"}, {"frequency_cm-1": 443, "symmetry": "B2", "area_percent_of_strongest": "<1", "kinetic_energy_and_motion": "F 78%, Ga 22%; stretches Ga–F"}, {"frequency_cm-1": 450, "symmetry": "B3", "area_percent_of_strongest": "<1", "kinetic_energy_and_motion": "F 88%; stretches Ga–F"}, {"frequency_cm-1": 459, "symmetry": "B1", "area_percent_of_strongest": 4, "kinetic_energy_and_motion": "F 81%, Ga 19%; stretches Ga–F"}, {"frequency_cm-1": 479, "symmetry": "A", "area_percent_of_strongest": 2, "kinetic_energy_and_motion": "F 87%; stretches Ga–F"}, {"frequency_cm-1": 486, "symmetry": "B3", "area_percent_of_strongest": "<1", "kinetic_energy_and_motion": "F 87%; stretches Ga–F"}, {"frequency_cm-1": 493, "symmetry": "B1", "area_percent_of_strongest": 2, "kinetic_energy_and_motion": "F 85%, Ga 15%; stretches Ga–F"}, {"frequency_cm-1": 504, "symmetry": "B2", "area_percent_of_strongest": 1, "kinetic_energy_and_motion": "F 79%, Ga 21%; stretches Ga–F"}, {"frequency_cm-1": 536, "symmetry": "A", "area_percent_of_strongest": 36, "kinetic_energy_and_motion": "F 78%, Ga 22%; stretches Ga–F"}, {"frequency_cm-1": 537, "symmetry": "B1", "area_percent_of_strongest": "<1", "kinetic_energy_and_motion": "F 74%, Ga 25%; stretches Ga–F"}, {"frequency_cm-1": 539, "symmetry": "B3", "area_percent_of_strongest": "<1", "kinetic_energy_and_motion": "F 77%, Ga 23%; stretches Ga–F"}, {"frequency_cm-1": 551, "symmetry": "B3", "area_percent_of_strongest": "<1", "kinetic_energy_and_motion": "F 85%; stretches Ga–F"}, {"frequency_cm-1": 558, "symmetry": "A", "area_percent_of_strongest": 100, "kinetic_energy_and_motion": "F 86%; stretches Ga–F"}, {"frequency_cm-1": 563, "symmetry": "B2", "area_percent_of_strongest": "<1", "kinetic_energy_and_motion": "F 91%; stretches Ga–F"}, {"frequency_cm-1": 570, "symmetry": "B1", "area_percent_of_strongest": "<1", "kinetic_energy_and_motion": "F 98%; stretches Ga–F"}, {"frequency_cm-1": 588, "symmetry": "B2", "area_percent_of_strongest": "<1", "kinetic_energy_and_motion": "F 80%, Ga 20%; stretches Ga–F"}], "optical_modes_by_where_symmetry_allows_them": {"Raman": "21A", "Raman and infrared": "20B1 + 20B2 + 20B3"}, "mean_electronic_permittivity": 2.33}, "structure": {"cell": {"a": 4.93, "b": 5.679, "c": 13.933}, "sites": [["Ba", "4a", 0.2243, 0.1561, 0.1586], ["Ga", "4a", 0.1802, 0.1428, 0.4152], ["F", "4a", 0.0158, 0.8619, 0.002], ["F", "4a", 0.0356, 0.8945, 0.4846], ["F", "4a", 0.1189, 0.648, 0.1701], ["F", "4a", 0.1612, 0.0731, 0.8295], ["F", "4a", 0.1905, 0.6018, 0.8447]], "relaxed_in": "r²SCAN", "starting_structure": "a measured one from the Crystallography Open Database"}, "ground_state": {"method": "r²SCAN", "program": "dft", "energy_above_hull_meV_per_atom": 0, "magnetic_order": "none"}, "notes_on_the_results": {"notes": ["Its lines under 50 cm⁻¹ aren't counted among the strongest, in the shares or in the efficiencies. They lie close to the laser's own line, and their areas go nearly as the inverse square of an unsure frequency. As calculated, and in percent of the strongest line above 50 cm⁻¹, those areas are 1 at 38 and 4 at 46 cm⁻¹.", "In the vibration at 558 cm⁻¹, with the largest move of an atom taken as 0.1 Å, the first-order changes of length include −0.03 to +0.12 Å for Ga–F (1.85 to 1.95 Å long, and changing most at 1.86) and −0.08 to +0.01 Å for Ba–F (2.65 to 3.18 Å long, and changing most at 2.73).", "For the three strongest lines above 50 cm⁻¹, the sites with at least 15% of the kinetic energy are: F5 (35%), F4 (25%) and F3 (24%) in the A line at 558 cm⁻¹; F2 (62%) and Ga (22%) in the A line at 536 cm⁻¹; F3 (35%) and F1 (24%) in the B1 line at 297 cm⁻¹. An element's sites are numbered in the structure's order.", "Polar modes are given at their transverse frequencies, with only the Raman area that is scattered within about 15 cm⁻¹ of those. Their longitudinal and oblique waves scatter at other frequencies, up to 595 cm⁻¹, and are left out of the lines, the total and the shares.", "The remaining notes are on the crystal's structure and ground state.", "Learned potentials relaxed some other structures of this formula and put them higher, and DFT didn't calculate them, so one may still be lower."]}, "run_times": {"this_property": ["r²SCAN DFPT Γ-point phonons, permittivity and Born charges with their ground state (28 atoms, 24 k-points, further k-points of its own for the field's response): 1.9 min on 16 vCPUs (AMD EPYC).", "r²SCAN DFPT Raman tensors and χ⁽²⁾ with their ground state (28 atoms, 8 k-points, 32-point k-mesh for the density and further k-points of its own for the field's response): 76 s on 16 vCPUs (AMD EPYC).", "Together these used 51 vCPU-minutes."]}}